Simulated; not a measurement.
{"formula": "Ge4SeS3", "space_group": "P-1", "property": "large polarons", "method": {"name": "r²SCAN+rVV10, by Fröhlich's model and Feynman's solution of it, from the band masses, the Born charges and the vibrations at Γ, with the response to a field in r²SCAN", "program": "dft", "known_error": "In our tests on six simple semiconductors and halides, the electrons' coupling lay within 20% of the value that follows from measurements in five (listed by Devreese, arXiv:cond-mat/0004497) and was half of it in CuCl (whose measured phonon we took from memory), and holes, edges of d or f bands and compounds of Pb, Bi or Po weren't tested."}, "notes": ["Spin–orbit coupling is left out. Where the edge is made of the p, d or f levels of Se, it can change a mass severalfold, and the other values change with the mass.", "Masses are in electron masses, at the polar phonons' energy from each band edge, and α is the Fröhlich coupling. The model leaves out short-range forces, which can trap a carrier whatever its α.", "Here k is in the reciprocal vectors of the cell that is given.", "The remaining notes are on the crystal's structure and ground state.", "The gap in r²SCAN+rVV10 is typically 20 to 30% too narrow, by our tests."], "caution": "Some of these results are doubtful; see the notes after them.", "values": {"electron_frohlich_coupling": null, "electron_polaron_binding_meV": null, "electron_polaron_mass_m_e": null, "hole_frohlich_coupling": 0.773, "hole_polaron_binding_meV": 26, "hole_polaron_mass_m_e": 1.2, "mean_longitudinal_polar_phonon_meV": 33}, "structure": {"cell": {"a": 5.772, "b": 5.772, "c": 11.264, "alpha": 101.97, "beta": 101.65, "gamma": 101.43}, "sites": [["Ge", "2i", 0.114, 0.2517, 0.117], ["Ge", "2i", 0.2436, 0.624, 0.6295], ["Ge", "2i", 0.2426, 0.8628, 0.3712], ["Ge", "2i", 0.3783, 0.2492, 0.8776], ["Se", "2i", 0.2989, 0.2984, 0.3498], ["S", "2i", 0.194, 0.2135, 0.6569], ["S", "2i", 0.2077, 0.6945, 0.1495], ["S", "2i", 0.2967, 0.8087, 0.8512]], "relaxed_in": "r²SCAN+rVV10", "starting_structure": "an ordered model of a disordered alloy, made by putting other elements into a structure from the Materials Project or the Crystallography Open Database and relaxing it with the learned potential PET-OMat"}, "ground_state": {"method": "r²SCAN+rVV10", "program": "dft", "energy_above_hull_meV_per_atom": 27, "magnetic_order": "none"}, "notes_on_the_results": {"notes": ["ε∞ is 11.21 and ε₀ is 18.4, and 1/ε∞ − 1/ε₀, as a mean over directions, is 0.0347. The longitudinal polar modes that screen most lie between 23 and 40 meV.", "Electrons, at Γ: the conductivity mass is 0.30, and α uses ⟨√m⟩² = 0.47. Summed over the polar modes, α is 0.49, and with a mean phonon of 33 meV the length √(ħ/2mω) is 15.7 Å. The polaron is bound by 16.3 meV, and its mass is 0.34. With the band's anisotropy, the coupling is taken to add to the polaron's mass as α = 0.75 would in a round band. By direction and band, the masses run from about 0.11 to 1.6 or more, so one mass stands for them only roughly. None of these numbers for the electrons counts as a value, since in r²SCAN+rVV10 another valley at a point near k = (0.35, 0.34, −0.47), or a flat stretch of the band, lies within 0.05 eV of their edge, and the model leaves that out.", "Holes, at Γ: the conductivity mass is 1.0, and α uses ⟨√m⟩² = 1.2. Summed over the polar modes, α is 0.77, and with a mean phonon of 33 meV the length √(ħ/2mω) is 9.9 Å. The polaron is bound by 25.9 meV, and its mass is 1.2. With the band's anisotropy, the coupling is taken to add to the polaron's mass as α = 0.88 would in a round band. By direction and band, the masses run from about 0.55 to 2.2 or more, so one mass stands for them only roughly.", "With so narrow a calculated gap, ε∞ and a light band's mass can be far off, and the polarons' values with them."]}, "run_times": {"this_property": ["r²SCAN+rVV10 finite-difference Γ-point phonons with their ground state (16 atoms, 84 k-points): 7.7 min on 16 vCPUs (AMD EPYC).", "r²SCAN DFPT permittivity and Born charges with their ground state (16 atoms, 84 k-points, further k-points of its own for the field's response): 2.5 min on 16 vCPUs (AMD EPYC).", "r²SCAN+rVV10 single point with band energies, 4 runs (16 atoms, 32 k-points): from 7 s (bands at 15 k-points) to 16 s (bands at 189 k-points) on 16 vCPUs (AMD EPYC), summing to 39 s.", "Together these used 2.9 vCPU-hours."]}}